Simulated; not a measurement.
{"formula": "FeAl2", "space_group": "Fddd", "property": "electronic permittivity and Born charges", "method": {"name": "HSE06 perturbation theory, with the ions held, on the structure from r²SCAN, in its magnetic order", "program": "dft", "known_error": "In our tests of HSE06 on 15 magnetic insulators, beside four in which it gave no value or didn't finish, the electronic permittivity was typically 6% from the measured one, and no crystal's mean error was much over 10%, except in two compounds of Eu, whose values were 20 and 51% too high."}, "notes": ["The indices and the reflectance, at normal incidence, hold well below the gap and above the vibrations, and the polarisability is by Clausius and Mossotti's relation. A single permittivity is a mean over directions, and the single index and the reflectance follow from the mean electronic permittivity. The principal indices are listed lowest first, and the birefringence is their spread.", "Tensors have x along a and y in the plane of a and b, and a Born tensor is that of the atom at its site's listed position, with a row for each direction of the field.", "The structure's stability wasn't tested in HSE06.", "The remaining notes are on the crystal's structure and ground state.", "r²SCAN puts the magnetic metals Cr, Fe and Co too low in energy beside many of their compounds, so one that has been made can seem unstable, most of all where that element is among its competing phases.", "In an intermetallic compound, boride, carbide or silicide of a transition metal, the gap in r²SCAN can be too wide as well as too narrow.", "r²SCAN can choose the wrong magnetic order, or give one to a crystal that really has none."], "caution": "Some of these results are doubtful; see the notes after them.", "values": {"electronic_permittivity": 33.6, "refractive_index": 5.8, "principal_refractive_indices": [5.483, 5.79, 6.107], "birefringence": 0.625, "reflectance_below_the_gap": 0.498, "electronic_polarisability_Å3_per_formula_unit": 8.55, "electronic_permittivity_tensor": [[33.5, 0, 0], [0, 30.1, 0], [0, 0, 37.3]], "born_charges_e": [{"site": "Fe", "mean": -5.62, "tensor": [[-5.99, 0, 0], [0, -5.75, 0], [0, 0, -5.11]]}, {"site": "Al", "mean": 2.81, "tensor": [[3.0, 0, -0.47], [0, 2.88, 0], [0.03, 0, 2.56]]}]}, "measured": ["Measured on FeAl2 (P-1): refractive index 1.74 (at 515 nm, interference layer reflectometry)."], "structure": {"origin_choice": 2, "cell": {"a": 4.653, "b": 7.807, "c": 8.612}, "sites": [["Fe", "8a", 0.125, 0.125, 0.125], ["Al", "16f", 0.125, 0.4511, 0.125]], "relaxed_in": "r²SCAN", "starting_structure": "a calculated one from the Alexandria database"}, "ground_state": {"method": "r²SCAN", "program": "dft", "energy_above_hull_meV_per_atom": 31, "magnetic_order": "antiferromagnetic"}, "notes_on_the_results": {"notes": ["Where the gap without exact exchange is narrow or closed, as it is here, HSE06's electronic permittivity can be far off.", "The remaining notes are on the crystal's structure and ground state.", "The crystal lies 31 meV per atom above another structure of this formula, one built by analogy with a form of RuAl₂, in space group I4/mmm."]}, "run_times": {"this_property": ["HSE06 single point (6 atoms, 5×5×5 k-mesh, spin-polarised): 33 s on 16 vCPUs (AMD EPYC).", "HSE06 DFPT permittivity and Born charges with their ground state (6 atoms, 5×5×5 k-mesh, 1,440-point k-mesh for the field's response in a reduced basis, 3,584-point k-mesh for the sum of the electric susceptibility, 3×3×3 k-mesh for the exact exchange in that response, spin-polarised): 45 min on 16 vCPUs (AMD EPYC).", "Together these used 12 vCPU-hours."]}}